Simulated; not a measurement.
{"series": "on bare TiN(100): MEt₃ dissociates at its bond to Et", "what_changes": "the central atom M", "about": "These values are gathered from the members' own records, and the series may have further members that aren't given here. A pair of members is compared in the methods that have both. The methods disagree on it if two put it in opposite orders, each by more than any stated margin, and it's otherwise too close to tell if one is within that margin. Signs are counted likewise. A percentage is null where the mean size is within the margin. Agreement between methods doesn't show that they're right.", "quantities": [{"quantity": "the barrier from the lowest earlier minimum on the surface to the saddle, in eV", "methods_and_checks": ["Plane-wave PAW DFT on slabs in the DFT code, with no zero-point terms. A learned potential proposed the structures, r²SCAN+rVV10 converged them, and any other method is a single point on those. This sort of step missed our check against measurements. Against 10 barriers from the gas to the dissociation of H₂, CH₄ and NH₃ on elemental metals, derived from experiments, r²SCAN+rVV10 was off by 0.34 eV on average (55% of their mean size), and too low in 9. Of 24 differences over 0.3 eV between those cases, r²SCAN+rVV10 had the right sign in 24, and was off by 0.26 eV (35%) on average. Most of the references are for a rigid face, where ours relaxes. That of H₂ on Ru is on the way in from the gas, where ours is a later saddle. No precursor was checked. RPBE has no dispersion term, so can put a state that dispersion binds, as it does a large adsorbed molecule, far too high. The methods' agreement is therefore also counted without it."], "members": [{"member": "Al (monomer)", "r²SCAN+rVV10": 1.32, "rev-vdW-DF2": 1.24, "RPBE": 1.2}, {"member": "Ga", "note": "Its own record lists a doubt. The program warned of one of its states in RPBE.", "r²SCAN+rVV10": 0.79, "rev-vdW-DF2": 0.76, "RPBE": 0.77}], "agreement": {"margin": 0.03, "all methods but RPBE": {"on_each_member's_sign": {"agree": 2, "disagree": 0}, "on_each_pair's_order": {"agree": 1, "disagree": 0}}, "all methods": {"on_each_member's_sign": {"agree": 2, "disagree": 0}, "on_each_pair's_order": {"agree": 1, "disagree": 0}}, "rev-vdW-DF2 against r²SCAN+rVV10": {"on_each_member's_sign": {"agree": 2, "disagree": 0}, "on_each_pair's_order": {"agree": 1, "disagree": 0}, "mean_difference": -0.055, "mean_absolute_difference_as_percent_of_the_mean_size": 5.2, "mean_absolute_difference_in_changes_between_members_as_percent_of_their_mean_size": 9.4}, "RPBE against r²SCAN+rVV10": {"on_each_member's_sign": {"agree": 2, "disagree": 0}, "on_each_pair's_order": {"agree": 1, "disagree": 0}, "mean_difference": -0.07, "mean_absolute_difference_as_percent_of_the_mean_size": 6.6, "mean_absolute_difference_in_changes_between_members_as_percent_of_their_mean_size": 18.9}}}, {"quantity": "the largest rise on the whole way from the reactants to the products, any desorption included, in eV", "methods_and_checks": ["Plane-wave PAW DFT on slabs in the DFT code, with no zero-point terms. A learned potential proposed the structures, r²SCAN+rVV10 converged them, and any other method is a single point on those. This sort of step missed our check against measurements. Against 10 barriers from the gas to the dissociation of H₂, CH₄ and NH₃ on elemental metals, derived from experiments, r²SCAN+rVV10 was off by 0.34 eV on average (55% of their mean size), and too low in 9. Of 24 differences over 0.3 eV between those cases, r²SCAN+rVV10 had the right sign in 24, and was off by 0.26 eV (35%) on average. Most of the references are for a rigid face, where ours relaxes. That of H₂ on Ru is on the way in from the gas, where ours is a later saddle. No precursor was checked. RPBE has no dispersion term, so can put a state that dispersion binds, as it does a large adsorbed molecule, far too high. The methods' agreement is therefore also counted without it."], "members": [{"member": "Al (monomer)", "r²SCAN+rVV10": 1.32, "rev-vdW-DF2": 1.24, "RPBE": 1.2}, {"member": "Ga", "note": "Its own record lists a doubt. The program warned of one of its states in RPBE.", "r²SCAN+rVV10": 0.79, "rev-vdW-DF2": 0.76, "RPBE": 1.22}], "agreement": {"margin": 0.03, "all methods but RPBE": {"on_each_member's_sign": {"agree": 2, "disagree": 0}, "on_each_pair's_order": {"agree": 1, "disagree": 0}}, "all methods": {"on_each_member's_sign": {"agree": 2, "disagree": 0}, "on_each_pair's_order": {"agree": 0, "disagree": 0, "too_close_to_tell": 1}}, "rev-vdW-DF2 against r²SCAN+rVV10": {"on_each_member's_sign": {"agree": 2, "disagree": 0}, "on_each_pair's_order": {"agree": 1, "disagree": 0}, "mean_difference": -0.055, "mean_absolute_difference_as_percent_of_the_mean_size": 5.2, "mean_absolute_difference_in_changes_between_members_as_percent_of_their_mean_size": 9.4}, "RPBE against r²SCAN+rVV10": {"on_each_member's_sign": {"agree": 2, "disagree": 0}, "on_each_pair's_order": {"agree": 0, "disagree": 0, "too_close_to_tell": 1}, "mean_difference": 0.155, "mean_absolute_difference_as_percent_of_the_mean_size": 26.1, "mean_absolute_difference_in_changes_between_members_as_percent_of_their_mean_size": 103.8}}}, {"quantity": "the saddle's energy from the gas, in eV", "methods_and_checks": ["Plane-wave PAW DFT on slabs in the DFT code, with no zero-point terms. A learned potential proposed the structures, r²SCAN+rVV10 converged them, and any other method is a single point on those. This sort of step missed our check against measurements. Against 10 barriers from the gas to the dissociation of H₂, CH₄ and NH₃ on elemental metals, derived from experiments, r²SCAN+rVV10 was off by 0.34 eV on average (55% of their mean size), and too low in 9. Of 24 differences over 0.3 eV between those cases, r²SCAN+rVV10 had the right sign in 24, and was off by 0.26 eV (35%) on average. Most of the references are for a rigid face, where ours relaxes. That of H₂ on Ru is on the way in from the gas, where ours is a later saddle. No precursor was checked. RPBE has no dispersion term, so can put a state that dispersion binds, as it does a large adsorbed molecule, far too high. The methods' agreement is therefore also counted without it."], "members": [{"member": "Al (monomer)", "rev-vdW-DF2": -0.66, "RPBE": 1.14}, {"member": "Ga", "note": "Its own record lists a doubt. The program warned of one of its states in RPBE.", "rev-vdW-DF2": -0.57, "RPBE": 1.22}]}, {"quantity": "the adsorption energy, in eV", "methods_and_checks": ["Plane-wave PAW DFT on slabs in the DFT code, with no zero-point terms. A learned potential proposed the structures, r²SCAN+rVV10 converged them, and any other method is a single point on those. This sort of step missed our check against measurements. Against 10 barriers from the gas to the dissociation of H₂, CH₄ and NH₃ on elemental metals, derived from experiments, r²SCAN+rVV10 was off by 0.34 eV on average (55% of their mean size), and too low in 9. Of 24 differences over 0.3 eV between those cases, r²SCAN+rVV10 had the right sign in 24, and was off by 0.26 eV (35%) on average. Most of the references are for a rigid face, where ours relaxes. That of H₂ on Ru is on the way in from the gas, where ours is a later saddle. No precursor was checked. RPBE has no dispersion term, so can put a state that dispersion binds, as it does a large adsorbed molecule, far too high. The methods' agreement is therefore also counted without it."], "members": [{"member": "Al (monomer)", "r²SCAN+rVV10": -2.3, "rev-vdW-DF2": -1.9, "RPBE": -0.06}, {"member": "Ga", "note": "Its own record lists a doubt. The program warned of one of its states in RPBE.", "r²SCAN+rVV10": -1.71, "rev-vdW-DF2": -1.33, "RPBE": 0.45}], "agreement": {"margin": 0.03, "all methods but RPBE": {"on_each_member's_sign": {"agree": 2, "disagree": 0}, "on_each_pair's_order": {"agree": 1, "disagree": 0}}, "all methods": {"on_each_member's_sign": {"agree": 1, "disagree": 1}, "on_each_pair's_order": {"agree": 1, "disagree": 0}}, "rev-vdW-DF2 against r²SCAN+rVV10": {"on_each_member's_sign": {"agree": 2, "disagree": 0}, "on_each_pair's_order": {"agree": 1, "disagree": 0}, "mean_difference": 0.39, "mean_absolute_difference_as_percent_of_the_mean_size": 19.5, "mean_absolute_difference_in_changes_between_members_as_percent_of_their_mean_size": 3.4}, "RPBE against r²SCAN+rVV10": {"on_each_member's_sign": {"agree": 1, "disagree": 1}, "on_each_pair's_order": {"agree": 1, "disagree": 0}, "mean_difference": 2.2, "mean_absolute_difference_as_percent_of_the_mean_size": 109.7, "mean_absolute_difference_in_changes_between_members_as_percent_of_their_mean_size": 13.6}}}, {"quantity": "the reaction energy, in eV", "methods_and_checks": ["Plane-wave PAW DFT on slabs in the DFT code, with no zero-point terms. A learned potential proposed the structures, r²SCAN+rVV10 converged them, and any other method is a single point on those. This sort of step missed our check against measurements. Against 10 barriers from the gas to the dissociation of H₂, CH₄ and NH₃ on elemental metals, derived from experiments, r²SCAN+rVV10 was off by 0.34 eV on average (55% of their mean size), and too low in 9. Of 24 differences over 0.3 eV between those cases, r²SCAN+rVV10 had the right sign in 24, and was off by 0.26 eV (35%) on average. Most of the references are for a rigid face, where ours relaxes. That of H₂ on Ru is on the way in from the gas, where ours is a later saddle. No precursor was checked. RPBE has no dispersion term, so can put a state that dispersion binds, as it does a large adsorbed molecule, far too high. The methods' agreement is therefore also counted without it."], "members": [{"member": "Al (monomer)", "r²SCAN+rVV10": -1.37, "rev-vdW-DF2": -0.99, "RPBE": 0.7}, {"member": "Ga", "note": "Its own record lists a doubt. The program warned of one of its states in RPBE.", "rev-vdW-DF2": -0.58, "RPBE": 1.21}]}]}